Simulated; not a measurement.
{"title": "The residual resistivity of W2N (fcc metal with ordered N in half of its octahedral holes) with vacancies on sites of N, 12.0 for each 100 of all its sites, which is 36% of its N sites", "composition, at.%": {"W": 75.7, "N": 24.3}, "the perfect crystal": "W2N (fcc metal with ordered N in half of its octahedral holes), I4_1/amd (141)", "series": ["The residual resistivity of W2N (fcc metal with ordered N in half of its octahedral holes) with vacancies on sites of N", "The residual resistivity of W2N (fcc metal with ordered N in half of its octahedral holes) with defects, about 12 for each 100 of all the crystal's sites", "The residual resistivity of nitrides with vacancies on sites of N, about 12 for each 100 of all the crystal's sites"], "method": "The Kubo–Greenwood formula, summed by our own script on the levels and velocities of plane-wave PAW DFT in VASP 6.6.1, in r²SCAN, PBEsol and LDA, all on structures that PBEsol relaxed at 520 eV on 2×2×2 k-points. Each method has one self-consistent run on each cell, on 8 other inequivalent k-points, at 400 eV, with a Gaussian smearing of 0.1 eV and the PBE PAW datasets N and W. The runs have no spin, and no moments were tried. A periodic cell conducts perfectly by itself, so each one's conductivity, as a mean over directions, was summed with an added scattering rate η of 0.1 to 0.5 eV (a Lorentzian's half width), and fitted to 1/(ρ + aη) + cη. The result is the cells' mean ρ, and the extrapolation is our own. The atoms are at rest, so it leaves out phonons, as well as grain boundaries, surfaces, spin–orbit coupling and localisation beyond the cell.", "structures found by": "Three supercells of different shapes each had 128 W and 64 N sites. In each, 23 random N atoms were taken out. Each cell was shaken and relaxed on the learned potential PET-MAD, and PBEsol then relaxed its atoms and its cell. The disorder is frozen in, and wasn't annealed. We didn't calculate whether the crystal would hold so much, or would hold it in this form, so a real film may instead have other defects, clusters or a second phase.", "our tests": "We compared about 680 of our results with about 3 defects for each 100 sites, in PBEsol, with the dilute limit by another method and program, which they needn't match exactly. In hosts with ample carriers, about 530 defects with no spin gave a median of 0.99 times that limit, with four fifths between 0.78 and 1.22 times, and all between 0.3 and 2.5. Another 70 weak scatterers, whose limit is under 5 µΩ·cm, gave 0.8 to 2.3 times, and 34 that were run with spin 0.2 to 1.9. In semimetals and other hosts with few carriers, 46 gave 0.1 to 3.3 times. That leaves out the cases that we call unresolved and ten whose guests lay in another place, and no larger amount was compared. The functionals share these errors, so their spread is no bound on them.", "lab check": "This method narrowly passed its lab check on crystals. r²SCAN (or PBEsol, for three with moments) was off by a factor of 1.32 on average, where our limit for passing is 1.35, against the measured residual resistivities of 21 crystals with 2 to 26% of vacancies or solutes. It gave 0.6 to 1.3 times the measured value, but 3.5 times for one nitride whose perfect crystal is unstable. It put in the right order all ten pairs that differ only in amount, and whose measured values differ by over 20%. None had interstitials or exchanged atoms, and none was of NiAl, TiN, Ru, Mo, Rh or Ir.", "doubts": ["Some of these results are doubtful; see the notes after them."], "results": {"r²SCAN": {"the residual resistivity, in µΩ·cm": 93.4, "the same from each cell alone, µΩ·cm": [89.1, 96.9, 94.2], "the same from η of 0.2 to 0.6 eV, µΩ·cm": 95.4, "the same for the perfect crystal, which should give zero, µΩ·cm": 2.6, "states at the Fermi level, per eV and atom": 0.5, "the perfect crystal's states there": 0.56}, "PBEsol": {"the residual resistivity, in µΩ·cm": 90.4, "the same from each cell alone, µΩ·cm": [87.5, 93.1, 90.7], "the same from η of 0.2 to 0.6 eV, µΩ·cm": 92.6, "the same for the perfect crystal, which should give zero, µΩ·cm": 2.8, "states at the Fermi level, per eV and atom": 0.53, "the perfect crystal's states there": 0.6}, "LDA": {"the residual resistivity, in µΩ·cm": 89.5, "the same from each cell alone, µΩ·cm": [86.5, 92.3, 89.8], "the same from η of 0.2 to 0.6 eV, µΩ·cm": 91.7, "the same for the perfect crystal, which should give zero, µΩ·cm": 2.8, "states at the Fermi level, per eV and atom": 0.54, "the perfect crystal's states there": 0.6}}, "the methods' range, as % of their mean": 4, "the resistivity over the number of defects for each 100 of all the sites, µΩ·cm": {"r²SCAN": 7.8, "PBEsol": 7.5, "LDA": 7.5}, "each element's rough share of the states at the Fermi level within the atoms' spheres, in r²SCAN, %": {"W": 97, "N": 3}, "the relaxed cells, in PBEsol": {"density, g/cm³": 18.3, "the perfect crystal's density, g/cm³": 17.8, "swelling over the perfect crystal with as many sites, % by volume (unsure by 0.5 points or more)": -3.8, "the largest principal strain of any cell against the perfect crystal, at equal volumes, % (unsure by up to 2 points)": 1.3, "rms move of the atoms from their sites, Å": 0.11, "shortest and typical distance from an atom of the first element to the nearest of the second, Å": {"N–N": [2.71, 2.79], "N–W": [2.04, 2.09], "W–W": [2.64, 2.71]}}, "the first cell": {"vectors, Å": [[-6.267, -10.465, -3.953], [10.459, -6.284, -3.964], [2.071, -6.227, 11.742]], "atoms, Å": [["N", 2.08, -12.52, -2.07], ["N", 4.07, -16.75, -0.1], ["N", 6.28, -14.62, -3.95], ["N", 6.27, -12.53, -2.06], ["N", 6.2, -18.81, 3.76], ["N", -4.21, -12.55, -0.05], ["N", 6.3, -16.7, -2.06], ["N", -2.13, -10.49, -3.92], ["N", -2.13, -8.35, -2.0], ["N", -2.14, -14.63, 3.85], ["N", -2.11, -12.45, 5.83], ["N", 0.04, -12.58, -0.15], ["N", 2.08, -10.49, -3.93], ["N", 2.09, -8.33, -2.04], ["N", 2.07, -14.64, 3.87], ["N", 2.16, -12.53, 5.83], ["N", 4.17, -10.43, 1.91], ["N", 6.27, -10.46, -3.9], ["N", 6.27, -8.35, -2.03], ["N", 6.27, -14.58, 3.84], ["N", -2.12, -10.41, 3.87], ["N", 0.04, -6.29, 2.0], ["N", -0.03, -12.52, 7.77], ["N", -0.01, -10.32, 9.81], ["N", 2.16, -10.44, 3.91], ["N", 2.07, -8.34, 5.85], ["N", 4.18, -8.39, -0.06], ["N", 4.17, -12.54, 7.8], ["N", 6.26, -8.39, 5.91], ["N", 2.08, -16.72, -2.03], ["N", 8.38, -12.49, 7.82], ["N", 4.17, -18.8, 1.9], ["N", 0.0, -4.17, 0.08], ["N", 0.01, -2.09, 2.0], ["N", 0.02, -8.3, 7.81], ["N", 2.08, -6.26, 3.93], ["N", 2.08, -4.16, 5.81], ["N", -2.06, -12.54, -2.01], ["N", 4.25, -8.34, 7.76], ["N", -2.11, -16.72, 5.8], ["N", 0.04, -14.6, 1.9], ["W", 2.11, -14.62, -2.16], ["W", 4.17, -14.65, -4.0], ["W", 4.12, -14.64, -0.13], ["W", 2.14, -14.65, 1.79], ["W", 2.1, -18.78, 5.91], ["W", 4.09, -18.82, 4.03], ["W", 2.13, -12.6, -4.19], ["W", 0.01, -12.63, -2.28], ["W", 4.14, -16.66, 2.0], ["W", 6.22, -16.7, 0.05], ["W", 6.27, -16.69, 3.85], ["W", 4.19, -16.67, 5.7], ["W", 6.25, -14.61, -1.81], ["W", -2.03, -8.33, 0.1], ["W", -2.1, -8.34, 3.86], ["W", 6.23, -14.65, 1.79], ["W", 4.19, -12.53, -5.89], ["W", -2.14, -12.5, 7.95], ["W", 6.26, -12.55, -4.19], ["W", 4.17, -12.56, -1.99], ["W", -4.2, -12.53, 2.08], ["W", -2.08, -12.54, 0.09], ["W", -2.08, -12.53, 3.72], ["W", 6.24, -18.81, 1.66], ["W", -2.07, -10.43, -1.81], ["W", 0.01, -10.48, -4.05], ["W", 0.02, -10.47, -0.09], ["W", -2.02, -10.44, 1.78], ["W", -2.12, -14.59, 5.97], ["W", -0.01, -14.6, 4.02], ["W", -0.01, -14.6, 7.62], ["W", -4.26, -8.37, -2.1], ["W", 0.01, -12.48, 1.97], ["W", 2.15, -12.57, 0.04], ["W", 2.1, -12.53, 3.71], ["W", 0.01, -12.51, 5.67], ["W", 2.1, -10.45, -1.82], ["W", 4.19, -10.45, -3.99], ["W", 4.17, -10.52, -0.16], ["W", 2.05, -10.44, 1.81], ["W", 2.1, -14.66, 5.94], ["W", 4.17, -14.6, 3.83], ["W", 4.23, -14.61, 7.59], ["W", 0.02, -8.35, -1.91], ["W", 4.18, -12.53, 1.93], ["W", 6.24, -12.56, 0.07], ["W", 6.3, -12.51, 3.79], ["W", 4.28, -12.5, 5.69], ["W", 6.32, -10.46, -1.75], ["W", 8.35, -10.46, -3.8], ["W", 8.35, -10.49, 0.09], ["W", 6.26, -10.45, 1.91], ["W", 6.27, -14.59, 5.89], ["W", 8.37, -14.58, 3.84], ["W", 6.26, -8.34, -4.15], ["W", 4.19, -8.38, -2.16], ["W", 8.33, -12.59, 1.97], ["W", -0.06, -6.27, 4.08], ["W", 10.44, -12.52, 3.81], ["W", 8.38, -12.42, 5.71], ["W", -2.11, -10.32, 5.96], ["W", 0.0, -10.44, 3.84], ["W", 0.01, -10.41, 7.7], ["W", 8.3, -16.66, 5.72], ["W", -0.01, -8.35, 1.97], ["W", 2.05, -8.37, 0.08], ["W", 2.1, -8.35, 3.71], ["W", -0.07, -8.39, 5.72], ["W", -2.1, -6.26, -1.86], ["W", 2.09, -12.47, 7.96], ["W", -0.04, -6.33, -0.1], ["W", 8.36, -12.53, -1.91], ["W", 2.1, -10.42, 6.03], ["W", 4.28, -10.43, 3.99], ["W", 4.2, -10.42, 7.83], ["W", 2.13, -10.42, 9.71], ["W", 4.21, -8.3, 2.05], ["W", 6.32, -8.37, 0.1], ["W", 6.33, -8.35, 3.8], ["W", 4.2, -8.34, 5.64], ["W", 2.11, -6.22, -1.84], ["W", 6.27, -12.48, 7.82], ["W", 4.17, -6.31, -0.02], ["W", 2.14, -6.26, 1.82], ["W", 6.31, -10.46, 5.87], ["W", 8.35, -10.4, 3.79], ["W", 8.34, -10.41, 7.88], ["W", 4.14, -4.25, -1.96], ["W", 8.34, -8.33, 1.91], ["W", 10.39, -8.39, 0.12], ["W", 4.11, -18.89, -0.2], ["W", 2.08, -18.86, 1.97], ["W", 6.24, -6.23, -1.81], ["W", 10.44, -12.49, 7.87], ["W", 8.39, -6.31, -0.16], ["W", 6.28, -6.22, 1.84], ["W", 10.39, -10.45, 5.87], ["W", -4.26, -14.63, 3.98], ["W", 6.22, -20.88, 3.8], ["W", 2.13, -14.7, -6.0], ["W", -0.11, -4.19, 2.18], ["W", 2.06, -4.18, 0.04], ["W", 2.14, -4.18, 3.7], ["W", 10.46, -10.47, 1.9], ["W", 10.43, -14.5, 5.94], ["W", 2.11, -8.33, 7.97], ["W", -0.03, -2.02, -0.1], ["W", 8.35, -8.38, -1.95], ["W", 2.09, -6.26, 6.04], ["W", 4.2, -6.24, 3.88], ["W", 4.19, -6.26, 7.67], ["W", 2.06, -6.21, 9.76], ["W", 4.2, -4.17, 1.89], ["W", 0.03, -14.66, -4.06], ["W", 0.01, -14.72, -0.21], ["W", -2.07, -14.67, 1.75], ["W", 4.14, -8.37, 9.88], ["W", 6.37, -8.36, 8.02], ["W", -2.09, -12.6, -4.12], ["W", -4.17, -12.55, -2.17], ["W", -0.01, -16.73, 1.9], ["W", 1.96, -16.73, 0.06], ["W", 2.06, -16.72, 3.87], ["W", 0.03, -16.67, 5.73], ["W", 4.18, -16.77, -5.92], ["W", -4.25, -10.45, -3.85], ["W", -4.19, -10.44, -0.21], ["W", 4.18, -16.72, -2.21]]}, "notes_on_the_results": {"doubts": ["In our other runs this crystal has imaginary harmonic phonons in PBEsol, though those hadn't converged with their meshes, and the perfect supercell's atoms moved little here. "]}, "run_times": ["relaxations with the learned potential PET-MAD, and not DFT, 4 runs (169 to 192 atoms): 22 to 33 s each on 4 vCPUs (Intel Xeon).", "PBEsol relaxation, in VASP, 4 runs (169 to 192 atoms): 1,518 to 2,531 s each on 32 vCPUs (AMD EPYC, Intel Xeon).", "r²SCAN single point with optical matrix elements, in VASP, 6 runs (169 to 192 atoms): 1,220 to 2,098 s each on 32 vCPUs (AMD EPYC, Intel Xeon).", "PBEsol single point with optical matrix elements, in VASP, 6 runs (169 to 192 atoms): 1,005 to 1,634 s each on 32 vCPUs (AMD EPYC, Intel Xeon).", "LDA single point with optical matrix elements, in VASP, 6 runs (169 to 192 atoms): 734 to 1,587 s each on 32 vCPUs (AMD EPYC, Intel Xeon)."]}